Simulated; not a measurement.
{"formula": "BaCa5Te6", "space_group": "C2/m", "property": "doping limits", "method": {"name": "r²SCAN+rVV10 supercells of the charged native defects, at one k-point, corrected for their size, and set against HSE06's band edges", "program": "VASP 6.6.1, with our DFT code for the band edges and the permittivity, and pydefect 0.10.1 for the correction", "known_error": "Where two crystals' limits differed by 0.75 eV or more, the one with the lower value had reached the higher measured carrier density in 26 of 26 p-type pairs, mostly against three oxides, and 36 of 47 n-type ones, and in wide gaps the limits can be too hopeful by 0.7 eV or more."}, "notes": ["The limits are from vacancies of Ba, Ca and Te; interstitial Ba, Ca and Te; the antisites Te on Ba, Te on Ca, Ba on Te and Ca on Te. Net charges are in brackets, with any spin. With its electrons paired, each is taken at its usual charges, or, if it has none, at growing charges of both signs, up to one that is too great for it, and beyond 4 only as far as its ions' full charges lead. Unpaired electrons are tried where one of those states has a level for them. A listed state needn't be the defect's stable one anywhere in the gap, and at a high charge may include carriers that the host traps beside it. The supercell has 48 atoms, and its images lie 12.1 Å apart. There, at one mean-value k-point, away from Γ, VASP relaxed 95 defect structures with PBEsol, and then, with r²SCAN+rVV10, each defect's best at each charge that it held. A relaxation stops, often at its first step in the second functional, once it is predicted to gain under 4 meV more in the first or 8 meV in the second, and that gain is counted. One that runs out of steps may have up to 50 meV left. The size correction (after Kumagai and Oba) uses a static permittivity of 11.7 to 12.0 by axis.", "A limit is the Fermi level at which the first of these native defects costs nothing, and says nothing of whether a dopant dissolves or is shallow.", "The remaining notes are on the crystal's structure and ground state.", "The gap in r²SCAN+rVV10 is typically 20 to 30% too narrow, by our tests.", "With spin–orbit coupling a gap in r²SCAN+rVV10 is usually too narrow, so it needn't be nearer the real one than the gap without."], "caution": "Some of these results are doubtful; see the notes after them.", "values": {"host_band_gap_eV": 2.26, "p_type_limit_above_valence_band_eV": -0.43, "n_type_limit_below_conduction_band_eV": -1.06, "growth_for_these_limits": "the best for each doping"}, "structure": {"cell": {"a": 7.926, "b": 13.724, "c": 7.918, "beta": 109.57}, "sites": [["Ba", "2a", 0, 0, 0], ["Ca", "2d", 0, 0.5, 0.5], ["Ca", "4g", 0, 0.3323, 0], ["Ca", "4h", 0, 0.1632, 0.5], ["Te", "4i", 0.2622, 0, 0.7416], ["Te", "8j", 0.2391, 0.3257, 0.7414]], "relaxed_in": "r²SCAN+rVV10", "starting_structure": "a calculated one from the Alexandria database"}, "ground_state": {"method": "r²SCAN+rVV10", "program": "our DFT code", "energy_above_hull_meV_per_atom": 25, "magnetic_order": "none"}, "notes_on_the_results": {"notes": ["Aligned by the mean electrostatic potential, HSE06's valence-band top lies 0.24 eV below r²SCAN+rVV10's, and its conduction-band bottom 0.18 eV above r²SCAN+rVV10's, whose gap is 1.84 eV with the supercell's settings. These values leave out spin–orbit coupling, which narrows the ground state's gap by 0.26 eV. The chemical potentials are bounded by the crystal's competing phases, calculated in our DFT code with r²SCAN+rVV10 at 0 K. Any lower form of its own formula is ignored. These energies put the crystal 25 meV per atom above its competing phases of other formulas, which is within the functional's error, so it is taken as level with them, which narrows the chemical potentials' range or fixes them.", "p-type limit: −0.43 eV, counted from the valence-band top into the gap, and so inside the band. Only with the Fermi level there would Te on Ba (2+) and the Te vacancy (2+) cost nothing. This is with chemical potentials, counted from the elements at 0 K, of −3.65 eV for Ba, −3.28 eV for Ca and −0.58 eV for Te, in equilibrium with solid BaTe from the Materials Project and solid CaTe from the Materials Project.", "In that growth, with the Fermi level at the valence-band top, the formation energies, in the order in which the donors would pin it, are 0.86 eV for Te on Ba (2+), 0.86 eV for the Te vacancy (2+), 1.15 eV for Te on Ca (2+), 3.58 eV for Ba on Te (4+), 4.01 eV for Ca on Te (4+), 2.20 eV for interstitial Ca (2+), 4.05 eV for Ca on Te (3+, spin 1/2), 4.19 eV for Ba on Te (3+, spin 1/2), 1.61 eV for Te on Ba (+, spin 1/2), 1.82 eV for Te on Ca (+, spin 1/2), 2.05 eV for the Te vacancy (+, spin 1/2), 4.50 eV for interstitial Ba (2+), 5.04 eV for Ca on Te (2+), 5.84 eV for Ba on Te (2+), 6.51 eV for interstitial Ba (+, spin 1/2) and 6.75 eV for Ca on Te (+, spin 1/2). Te on Ba (2+) has 6 Te at 3.05 Å, where Ba had 6 Te at 3.37 Å.", "n-type limit: −1.06 eV, counted from the conduction-band bottom into the gap, and so inside the band. Only with the Fermi level there would the Ba vacancy (2−) cost nothing. This is with chemical potentials, counted from the elements at 0 K, of −0.37 eV for Ba, 0.00 eV for Ca and −3.85 eV for Te, in equilibrium with elemental Ca, solid BaTe from the Materials Project and solid CaTe from the Materials Project.", "In that growth, with the Fermi level at the conduction-band bottom, the formation energies, in the order in which the acceptors would pin it, are 2.12 eV for the Ba vacancy (2−), 2.29 eV for the Ca vacancy (2−), 8.20 eV for Te on Ca (4−), 8.46 eV for Te on Ba (4−), 4.88 eV for Ba on Te (2−), 7.91 eV for Te on Ba (3−, spin 1/2), 5.74 eV for interstitial Te (2−), 6.89 eV for Te on Ca (2−), 7.21 eV for Te on Ba (2−), 5.66 eV for interstitial Te (−, spin 1/2), 8.14 eV for Te on Ca (−, spin 1/2) and 8.22 eV for Te on Ba (−, spin 1/2). Where a defect costs more at a greater charge, by these energies it never takes that charge with the Fermi level in the gap. Around the Ba vacancy (2−), its 6 nearest Te (at first 3.37 Å away) move about 0.1 Å inwards.", "Te on Ba (4+), Te on Ba (3+), Te on Ca (4+) and Te on Ca (3+) are left out, since each doesn't hold that charge here, and takes electrons from the valence band or from distant atoms. The Te vacancy (2−), the Te vacancy (−), Te on Ca (3−), Ba on Te (4−), Ba on Te (−), Ba on Te (3−), Ca on Te (2−) and Ca on Te (−) are left out, since each doesn't hold that charge here, and gives electrons to the conduction band or to distant atoms. Whether a defect holds a charge was tested only in PBEsol or r²SCAN, so a state that is left out might be held with the Fermi level between r²SCAN's band edge and HSE06's. Both limits lie beyond r²SCAN's own band edges, so such a state could pin the Fermi level sooner. A hole or an electron in a wide orbital that is made of a band's own states is taken to move with that band's edge from r²SCAN to HSE06. The formation energies above include that change, which is 0.18 eV for interstitial Ba (+, spin 1/2) and 0.73 eV for Ba on Te (2−). Far inside a band, a charge state that wasn't calculated can form first. So may one that the defect doesn't hold at the band's edge. Such a limit can therefore be too hopeful, by up to about 1 eV."]}, "run_times": {"this_property": ["Our DFT code, r²SCAN single point, 2 runs (12 atoms): 14 s (3×3×3 k-mesh) and 36 s (96 k-points) on 4 vCPUs (AMD EPYC).", "Our DFT code, r²SCAN single point with band energies, 2 runs (12 atoms, 3×3×3 k-mesh): 14 s (bands at 52 k-points) and 16 s (bands at 80 k-points) on 16 vCPUs (AMD EPYC).", "Our DFT code, r²SCAN single point with band energies (12 atoms, 3×3×3 k-mesh, bands at 26 k-points): 26 s on 4 vCPUs (AMD EPYC).", "Our DFT code, HSE06 single point with band energies, 2 runs (12 atoms, 3×3×3 k-mesh): 2.3 min (bands at 1 k-point) and 3.0 min (bands at 3 k-points) on 16 vCPUs (Intel Xeon).", "Our DFT code, r²SCAN single point with band energies (12 atoms, 60 k-points, bands at 4 k-points): 8 s on 4 vCPUs (AMD EPYC).", "Our DFT code, r²SCAN DFPT Γ-point phonons, permittivity and Born charges with their ground state (12 atoms, 36 k-points, further k-points of its own for the field's response): 2.3 min on 16 vCPUs (Intel Xeon).", "pydefect, finite-size charge corrections, 124 runs: 1 to 3 s each on 4 vCPUs, summing to 3.3 min.", "Its runs, timed or not, include those on the perfect crystal, and any on an element, but not those behind its hull of competing phases."]}}